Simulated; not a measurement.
{"formula": "HgIn2Te4", "space_group": "I-42m", "property": "the elastic constants, and the bulk, shear and Young's moduli", "method": {"name": "small strains, starting from the crystal as relaxed in AM05", "program": "VASP 6.6.1", "run_in": "AM05", "as_run": ["VASP strained the relaxed crystal, in AM05."], "in_general": "The cell is strained slightly along each independent direction, its atoms are relaxed, and the elastic constants are read from the stresses, in the ground state's own method and magnetic order. The moduli are Hill's means for a dense polycrystal at 0 K. They say how a perfect crystal gives at first, and nothing of when it yields or breaks. Our DFT code, VASP or ABINIT gives the forces and stresses, and our own scripts fit the constants to them. Outside our DFT code they also relax the atoms, and they correct VASP's stress for its cutoff.", "caveats": ["Two orderings of Hg and In have been reported. This is the one in I-42m, and the one in I-4 is calculated apart."]}, "notes": ["VASP strained the relaxed crystal, in AM05."], "structure": {"cell": {"a": 6.225, "c": 12.72}, "sites": [["Hg", "2a", 0, 0, 0], ["In", "4d", 0, 0.5, 0.25], ["Te", "8i", 0.2785, 0.2785, 0.113]], "relaxed_in": "AM05", "starting_structure": "a guess, made by ordering Hg and In as in a defect stannite, in the cell of an entry of the Crystallography Open Database"}, "values": {"bulk_modulus_in_GPa": 23, "shear_modulus_in_GPa": 13, "Young's_modulus_in_GPa": 34}, "notes_on_the_results": {"notes": ["Elastic constants in GPa (atoms relaxed under strains of about 1%, x along a and y in the plane of a and b): C₁₁ = 35.5, C₁₂ = 21.1, C₁₃ = 15.3, C₃₃ = 32.5, C₄₄ = 16.3, C₆₆ = 23.2.", "A polycrystal, by Hill's mean: bulk modulus 22.8 GPa, shear modulus 13.5 GPa, Young's modulus 33.8 GPa, Poisson's ratio 0.25."]}, "run_times": {"this_calculation": ["The learned potential PET-OMat, finite-difference Hessian to precondition DFT's relaxation, 4 runs (7 atoms): 10 to 11 s each on 4 vCPUs (AMD EPYC), summing to 43 s.", "VASP, AM05 relaxation in a fixed cell for the elastic constants, 4 runs (7 atoms, 11×11×11 k-mesh, 3 steps): 9.6 to 36 min each on 16 vCPUs, summing to 75 min.", "Together these used 20 vCPU-hours."]}}